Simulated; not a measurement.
{"formula": "Rb3NaTl2Cl6", "space_group": "C2/m", "property": "band gap", "method": {"name": "HSE06, without phonons or spin–orbit coupling, but for the values that name the coupling", "program": "dft", "known_error": "In our tests on ten halides of Tl or Pb, HSE06 without spin–orbit coupling missed the measured gap by 0.3 eV on average, either way."}, "notes": ["HSE06's band edges were sought on its k-mesh, at points where the ground state's bands lie at or near their edges, and where its own levels pointed to a narrower gap. So a place that symmetry doesn't fix is usually taken from those bands, and is only rough.", "The change that spin–orbit coupling makes to the gap is from HSE06 made self-consistent with it.", "In our tests on five halides of Tl or Pb, HSE06's gap with the coupling was 0.4 to 1.0 eV narrower than the measured one.", "Coordinates of k are in the reciprocal axes of the conventional cell."], "values": {"band_gap_eV": 4.65, "gap_type": "indirect, but nearly direct", "valence_top_at": "near k = (0.07, 0, −0.25)", "conduction_bottom_at": "zone-boundary point k = (0, 0, 0.5)", "least_direct_gap_eV": 4.66, "least_direct_gap_at": "zone-boundary point k = (0, 0, 0.5)", "band_gap_with_spin_orbit_eV": 4.47, "least_direct_gap_with_spin_orbit_eV": 4.48}, "structure": {"cell": {"a": 7.825, "b": 13.485, "c": 7.663, "beta": 109.89}, "sites": [["Rb", "2a", 0, 0, 0], ["Rb", "4g", 0, 0.3255, 0], ["Na", "2d", 0, 0.5, 0.5], ["Tl", "4h", 0, 0.164, 0.5], ["Cl", "4i", 0.27, 0, 0.7368], ["Cl", "8j", 0.2303, 0.3451, 0.7289]], "relaxed_in": "r²SCAN+rVV10", "starting_structure": "a calculated one from the Alexandria database"}, "ground_state": {"method": "r²SCAN+rVV10", "program": "dft", "energy_above_hull_meV_per_atom": 37, "band_gap_eV": 4.02, "band_gap_with_spin_orbit_eV": 3.84, "magnetic_order": "none"}, "notes_on_the_results": {"notes": ["At their nearest, the two edges' k-points lie 0.25 Å⁻¹ apart."]}, "run_times": {"this_property": ["HSE06 single point with band energies, 2 runs (12 atoms): 6 s (12 k-points, bands at 3 k-points) and 40 s (20 k-points, bands at 5 k-points) on 16 vCPUs.", "HSE06+SOC single point with band energies (12 atoms, 12 k-points, bands at 3 k-points): 93 s on 16 vCPUs (Intel Xeon).", "Together these used 37 vCPU-minutes."]}}